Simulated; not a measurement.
{"material": "a (100) superlattice of rutile TiO₂ and HfO₂, with 3 and 3 planes of cations in turn, stress-free", "wanted": "its permittivity, soft modes and gap, as a capacitor's dielectric", "series": ["a (100) superlattice of rutile TiO₂ and another oxide, with 3 and 3 planes of cations in turn, stress-free: that oxide changes", "a (hkl) superlattice of rutile TiO₂ and HfO₂, with 3 and 3 planes of cations in turn, stress-free: the layers' plane changes", "a (100) superlattice of rutile TiO₂ and HfO₂, stress-free: the number of planes of each changes"], "method": "Plane-wave PAW DFT in VASP 6.6.1 (a patched build, r10), at 0 K and without spin, in a neutral periodic cell, Ti₆Hf₆O₂₄. It has a cutoff of 600 eV, mostly the GW potentials, a correction for Pulay stress, and 18 k-points, moved a quarter of a step off Γ. The learned potential PET-MAD searched for distortions from 34 shaken starts, and PBEsol relaxed its lowest 3 minima and went on from the lowest. Each functional relaxed the atoms and the lattice itself, and went on downhill wherever a vibration at Γ was unstable, alone or with a strain, whose stiffness was taken from the learned potential. So only distortions with this cell's period were tried. Force constants are by central differences: along all 105 directions in PBEsol, and along the soft and polar ones (18 in r²SCAN+rVV10 and 20 in the LDA) in the others, with PBEsol's between the rest. Optical permittivities and Born charges are by perturbation theory, which VASP doesn't have for meta-GGAs. So each permittivity that is labelled r²SCAN+rVV10 has that functional's structure and forces, but PBEsol's optical part and Born charges on that structure. For fields of 1 MV/cm, the atoms are relaxed at fixed strain under the field's forces on their zero-field Born charges, with the symmetry that the field leaves. Gaps are on a finer mesh through Γ. A hybrid's is for the r²SCAN+rVV10 structure, as PBEsol's gap there plus the hybrid's change from it on a coarse mesh. The dielectric-dependent hybrid is PBE0 with its share of exact exchange set to 1 over PBEsol's mean optical permittivity there.", "definitions": "Permittivities are relative and at fixed strain, for one domain with classical ions at 0 K, and have no part from moving walls, hopping defects or carriers. a, b and c are the conventional axes of the ideal rutile structure, as this cell deforms them. Where it shears them, values along a, b and c are along the three perpendicular directions that lie nearest to them. A mean is a third of the trace. A numerical range is for every force constant being 0.1 eV/Å² stiffer or softer, and a permittivity is given as over a value where a direction that carries a dipole is too flat to resolve. The permittivity between two fields is the change in electric displacement over the change in field, each applied to the relaxed cell. An axis's soft mode is the lowest transverse vibration that gives at least a tenth of the ions' permittivity along it, or else the one that gives most. Where several give about a tenth, a slight change in the forces can change which that is. A negative frequency is an imaginary one. A polar distortion is one that allows a polarisation which the ions on their ideal sites wouldn't, and may be only a dopant's off-centring. Shifts are from the nearest ideal sites, less the anions' mean shift. Their polarisation has no part from the electrons, and includes that of the atoms that move around a dopant or vacancy, which isn't ferroelectricity. Space groups hold within 0.012 Å, and coordinations are Hoppe's effective ones. A cell's framework is the bonds of the cations on Ti's sites, up to 1.3 times each one's mean length. The cell counts as its phase while it keeps most of the ideal framework's bonds, gains few others, and keeps roughly its shape, so it may be tilted, distorted, or rebuilt around a dopant.", "known_errors": ["Against measurements, where the first method is judged by marks that were set beforehand. In these checks alone, a cell with any polar distortion counts as having a 1/ε of 0, since none of the measured crystals is ferroelectric.", "1/ε of rutile, anatase, SnO₂ and GeO₂ at room temperature, in r²SCAN+rVV10, PBEsol and the LDA: 7 values are off by a mean 27%, 31% and 21%, or with signs −23%, −31% and −19% (mark 20%). That misses.", "1/ε of rutile, titanates and BaZrO₃ under 50 K, in r²SCAN+rVV10, PBEsol and the LDA: 6 values are off by a mean 32%, 49% and 31%, or with signs −27%, −49% and −2.7% (mark 20%). That misses.", "1/ε between undoped oxides or their axes, in r²SCAN+rVV10, PBEsol and the LDA: 20 changes are off by 23%, 24% and 26% of their mean size (mark 50%); the sign is right in 20, 20 and 20 of 20 (mark 80%). That passes. Scored again afterwards, with each polar cell's own permittivity: 20 changes are off by 24%, 26% and 26% of their mean size; the sign is right in 20, 19 and 20 of 20.", "SrTiO₃'s permittivity between ±1 MV/cm at room temperature, from a fit that is probably extrapolated, and which of two directions in rutile a field lowers more, in r²SCAN+rVV10, PBEsol and the LDA: 1 value is off by 39%, 54% and 17%, or with signs 39%, 54% and 17% (mark 30%); the sign is right in 1, 1 and 1 of 1 (mark 100%). That misses.", "Undoped oxides' soft modes at room temperature, in r²SCAN+rVV10, PBEsol and the LDA: 11 values are off by a mean 17%, 27% and 15%, or with signs −14%, −27% and −9% (mark 15%). That misses.", "Undoped oxides' lattice constants at room temperature, in r²SCAN+rVV10, PBEsol and the LDA: 12 values are off by a mean 0.2%, 0.3% and 1.2%, or with signs −0.2%, −0.3% and −1.2% (mark 0.5%). That passes.", "Undoped oxides' optical permittivity, which for the first method is PBEsol's on its structure, in r²SCAN+rVV10, PBEsol and the LDA: 7 values are off by a mean 15%, 16% and 15%, or with signs 15%, 16% and 15% (mark 10%). That misses.", "Undoped oxides' gaps, mostly optical ones, in HSE06, the dielectric-dependent hybrid, r²SCAN+rVV10, PBEsol and the LDA: 18 values are off by a mean 8%, 6%, 29%, 42% and 40%, or with signs −2.6%, 3.0%, −29%, −42% and −40% (mark 10%); 11 changes are off by 38%, 20%, 38%, 48% and 43% of their mean size (mark 50%); the sign is right in 10, 11, 10, 9 and 10 of 11 (mark 80%). That passes.", "No superlattice has a check against measurements.", "Undoped rutile TiO₂ is much too soft here. Its permittivity in r²SCAN+rVV10 is about 270 along a and 440 along c, against a measured 90 and 167 at room temperature, and 115 and 251 at 4 K (Samara and Peercy). So it probably turns polar too readily with strain or dopants. In PBEsol even the stress-free crystal distorts, by its vibration at (½, ½, ¼), which the real one doesn't.", "A ferroelectric cell's permittivity is that of one frozen domain. So a dopant or strain that makes it more polar can lower it here, and yet raise it at room temperature, by bringing the Curie point nearer. No such permittivity has a check against measurements.", "A finer k-mesh moved a soft mode's force constant by up to 0.1 eV/Å² in rutile, anatase and SrTiO₃, which is about 3% of a permittivity of 100, and 30% of one of 1,000. Equivalent axes can differ by as much. Four cases were repeated whole on finer meshes, which moved their gaps by under 1%.", "In the first 63 repeats in Quantum ESPRESSO, with other potentials, PBEsol's 1/ε differed by a median 3%. Soft crystals differed more: KTaO₃'s permittivity was about 330 here and 2,500 there, and BaO's 109 and 75.", "The learned potential slightly favours polar forms. Of the first 135 cells that were searched again from another seed, two ended lower, by 1 and 4 meV per formula unit. "], "doubts": ["Some of these results are doubtful; see the notes after them."], "static_permittivity_normal_to_the_layers": {"r²SCAN+rVV10": 36.6, "PBEsol": 38.0, "LDA": 37.9}, "static_permittivity_along_a_b_c": {"r²SCAN+rVV10": [36.6, 45.0, 36.7], "PBEsol": [38.0, 44.2, 32.6], "LDA": [37.9, 45.3, 39.0]}, "mean_static_permittivity": {"r²SCAN+rVV10": 39.4, "PBEsol": 38.2, "LDA": 40.7}, "optical_permittivity_along_a_b_c": {"PBEsol on the r²SCAN+rVV10 structure": [5.6, 5.78, 6.15], "PBEsol": [5.55, 5.71, 6.01], "LDA": [5.66, 5.83, 6.22]}, "normal to the layers": {"static_permittivity's_numerical_range": {"r²SCAN+rVV10": [36.1, 37.1], "PBEsol": [37.4, 38.6], "LDA": [37.3, 38.5]}, "permittivity_between_fields_of_±1_MV_per_cm": {"r²SCAN+rVV10": 36.5, "PBEsol": 37.8, "LDA": 37.8}, "polarisation_gained_in_each_field_uC_per_cm2": {"r²SCAN+rVV10": [3.14, 3.14], "PBEsol": [3.26, 3.26], "LDA": [3.26, 3.26]}, "energy_stored_in_each_field_J_per_cm3": {"r²SCAN+rVV10": [1.57, 1.57], "PBEsol": [1.62, 1.62], "LDA": [1.63, 1.63]}}, "soft_mode_along_a_b_c_per_cm": {"r²SCAN+rVV10": [214, 195, 267], "PBEsol": [205, 186, 267], "LDA": [210, 188, 240]}, "its_share_of_the_ions'_permittivity": {"r²SCAN+rVV10": [0.34, 0.67, 0.53], "PBEsol": [0.42, 0.66, 0.35], "LDA": [0.42, 0.63, 0.11]}, "the_cell's_lowest_and_highest_optical_vibration_per_cm": {"PBEsol": [70, 815]}, "gap_eV": {"r²SCAN+rVV10": 2.63, "PBEsol": 2.3, "LDA": 2.25, "HSE06": 3.81, "dielectric-dependent hybrid": 3.81}, "dielectric-dependent_hybrid's_share_of_exact_exchange": 0.171, "space_group": {"r²SCAN+rVV10": "P2, with a polar distortion", "PBEsol": "P2, with a polar distortion", "LDA": "P2, with a polar distortion"}, "a_b_c_A": {"r²SCAN+rVV10": [4.703, 4.688, 3.123], "PBEsol": [4.709, 4.697, 3.123], "LDA": [4.673, 4.656, 3.094]}, "angles_deg": {"r²SCAN+rVV10": [90.0, 90.0, 90.4], "PBEsol": [90.0, 90.0, 90.4], "LDA": [90.0, 90.0, 90.3]}, "volume_per_formula_unit_A3": {"r²SCAN+rVV10": 34.43, "PBEsol": 34.54, "LDA": 33.67}, "mean_polar_shift_of_Ti_along_a_b_c_A": {"r²SCAN+rVV10": [0.0, 0.0, 0.199], "PBEsol": [0.0, 0.0, 0.225], "LDA": [0.0, 0.0, 0.19]}, "polarisation_of_the_ions'_shifts_by_formal_charges_uC_per_cm2": {"r²SCAN+rVV10": 19.0, "PBEsol": 21.6, "LDA": 18.4}, "what_explains_them_in_r²SCAN+rVV10": {"by_element": {"Ti": {"mean_bond_A": 1.941, "shortest_bond_A": 1.852, "coordination": 5.2, "largest_shift_A": 0.25, "mean_PBEsol_born_charge_along_a_b_c_e": [4.96, 6.03, 6.24]}, "Hf": {"mean_bond_A": 2.069, "shortest_bond_A": 2.058, "coordination": 6.0, "largest_shift_A": 0.15, "mean_PBEsol_born_charge_along_a_b_c_e": [6.36, 5.48, 6.22]}, "O": {"largest_shift_A": 0.19, "mean_PBEsol_born_charge_along_a_b_c_e": [-2.83, -2.88, -3.12]}}, "framework's_bonds": {"ideal": 72, "lost": 0, "new": 0}, "valence_edge": {"over_the_mean_potential_at_the_oxygen_cores_eV": 122.5, "elements'_shares": {"O": 0.99}}, "conduction_edge": {"over_the_mean_potential_at_the_oxygen_cores_eV": 125.13, "elements'_shares": {"Ti": 0.93, "O": 0.05}}}, "changes": {"from": "rutile TiO₂, stress-free", "1000 over the mean static permittivity": {"r²SCAN+rVV10": 22.3, "PBEsol": 24.1, "LDA": 20.5, "methods_agree_on_the_sign": "yes"}, "the gap, in eV": {"r²SCAN+rVV10": 0.42, "PBEsol": 0.43, "LDA": 0.41, "HSE06": 0.41, "dielectric-dependent hybrid": 0.81, "methods_agree_on_the_sign": "yes"}}, "r²SCAN+rVV10_structure": {"cell_A": [[-0.015, 4.688, 0.0], [0.0, 0.0, 6.246], [14.11, -0.045, 0.0]], "fractional_positions": {"Ti": "0.9989 0.0266 0.0101; 0.5000 0.2758 0.1667; 0.9989 0.5266 0.0101; 0.5000 0.7758 0.1667; 0.0011 0.0266 0.3233; 0.0011 0.5266 0.3233", "Hf": "0.4973 0.2457 0.4897; 0.4973 0.7457 0.4897; 0.0000 0.9950 0.6667; 0.5027 0.2457 0.8436; 0.0000 0.4950 0.6667; 0.5027 0.7457 0.8436", "O": "0.3072 0.9941 0.1030; 0.6928 0.9941 0.2303; 0.8026 0.2433 0.0730; 0.1974 0.2433 0.2603; 0.3072 0.4941 0.1030; 0.6928 0.4941 0.2303; 0.8026 0.7433 0.0730; 0.1974 0.7433 0.2603; 0.2904 0.9949 0.4224; 0.6998 0.9952 0.5576; 0.8149 0.2448 0.3866; 0.2037 0.2449 0.5995; 0.2904 0.4949 0.4224; 0.6998 0.4952 0.5576; 0.8149 0.7448 0.3866; 0.2037 0.7449 0.5995; 0.3002 0.9952 0.7757; 0.7096 0.9949 0.9109; 0.7963 0.2449 0.7338; 0.1851 0.2448 0.9467; 0.3002 0.4952 0.7757; 0.7096 0.4949 0.9109; 0.7963 0.7449 0.7338; 0.1851 0.7448 0.9467"}}, "notes_on_the_results": {"doubts": ["In r²SCAN+rVV10, PBEsol and the LDA the cell is polar, so its permittivity may be a frozen ferroelectric's, and far from that at room temperature."]}, "run_times": ["a search with the learned potential PET-MAD (36 atoms): 139 s on 16 vCPUs (AMD EPYC).", "PBEsol relaxation in VASP, 4 runs (36 atoms): 523 to 931 s each on 32 vCPUs (AMD EPYC, Intel Xeon).", "PBEsol forces on displaced atoms in VASP, 7 runs (36 atoms): 876 to 3,519 s each on 32 vCPUs (AMD EPYC, Intel Xeon).", "r²SCAN+rVV10 relaxation in VASP, 2 runs (36 atoms): 1,395 to 1,772 s each on 32 vCPUs (AMD EPYC, Intel Xeon).", "PBEsol permittivity and Born charges by perturbation theory in VASP, 2 runs (36 atoms): 2,859 to 3,130 s each on 32 vCPUs (AMD EPYC, Intel Xeon).", "r²SCAN+rVV10 forces on displaced atoms in VASP, 7 runs (36 atoms): 776 to 2,590 s each on 32 vCPUs (AMD EPYC, Intel Xeon).", "r²SCAN+rVV10 relaxation under constant forces in VASP (36 atoms): 1,374 s on 32 vCPUs (Intel Xeon).", "r²SCAN+rVV10 levels on a fine mesh in VASP (36 atoms): 650 s on 32 vCPUs (AMD EPYC).", "PBEsol relaxation under constant forces in VASP (36 atoms): 789 s on 32 vCPUs (Intel Xeon).", "PBEsol levels on a fine mesh in VASP, 2 runs (36 atoms): 260 to 354 s each on 32 vCPUs (AMD EPYC, Intel Xeon).", "LDA relaxation in VASP (36 atoms): 461 s on 32 vCPUs (Intel Xeon).", "LDA forces on displaced atoms in VASP, 4 runs (36 atoms): 655 to 1,515 s each on 32 vCPUs (AMD EPYC, Intel Xeon).", "LDA permittivity and Born charges by perturbation theory in VASP (36 atoms): 2,457 s on 32 vCPUs (AMD EPYC).", "LDA relaxation under constant forces in VASP (36 atoms): 615 s on 32 vCPUs (AMD EPYC).", "LDA levels on a fine mesh in VASP (36 atoms): 347 s on 32 vCPUs (Intel Xeon).", "HSE06 single point in VASP (36 atoms): 2,099 s on 32 vCPUs (AMD EPYC).", "dielectric-dependent hybrid single point in VASP (36 atoms): 2,765 s on 32 vCPUs (AMD EPYC)."]}